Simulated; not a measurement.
{"formula": "Gd(NO3)3·6H2O", "space_group": "P-1", "property": "electric field gradients and quadrupole couplings", "method": {"name": "r²SCAN+rVV10", "program": "dft", "known_error": "In our tests on 74 crystals, none a known magnet or with a U, 83 quadrupole couplings lay typically 10% from the measured ones, but small ones can be far off, and in four salts with nearly degenerate d orbitals Fe's Mössbauer splittings were mostly 1.6 to 3 times too large."}, "notes": ["The gradients are for atoms at rest. Vzz is the tensor's principal value of largest size. A coupling is the size of eQVzz/h, for the isotope's tabulated quadrupole moment Q (Stone, IAEA, INDC(NDS)-0833, 2021). A site's number counts its element's sites in the structure's order.", "Spin–orbit coupling is left out, which can move the gradients at and beside Gd. In our tests it moved some heavy elements' by next to nothing, and Bi's in Bi₂Se₃ by over half.", "The gradient at Gd is less sure than the known error says: in our tests on three metals, Gd's was 0.4 to 1.6 times the measured one.", "The gradients are those of the magnetic state, whose order, uneven filling of the orbitals or slight distortion can give a site a gradient or an asymmetry that the structure's symmetry forbids. Where it makes a site's atoms differ, the largest is given. An NQR line leaves out the hyperfine field of that order, which would split it.", "Our tests had no ²H, and no ¹⁴N in a molecule. Where water or a CH₃, NH₃ or NH₄ group turns, a measured coupling is an average, and can be far smaller.", "The remaining notes are on the crystal's structure and ground state.", "In a crystal of molecules, the gap in r²SCAN+rVV10 was typically 35 to 45% narrower than by G₀W₀ in our tests.", "r²SCAN+rVV10 can choose the wrong magnetic order, or give one to a crystal that really has none."], "caution": "Some of these results are doubtful; see the notes after them.", "structure": {"cell": {"a": 6.544, "b": 8.873, "c": 11.466, "alpha": 70.6, "beta": 89.46, "gamma": 69.67}, "sites": [["N", "2i", 0.078, 0.16, 0.0054], ["N", "2i", 0.0802, 0.1782, 0.6794], ["N", "2i", 0.1842, 0.2642, 0.3157], ["H", "2i", 0.1851, 0.5363, 0.9949], ["H", "2i", 0.2218, 0.5219, 0.4916], ["H", "2i", 0.2256, 0.8359, 0.4383], ["H", "2i", 0.2745, 0.8294, 0.8896], ["H", "2i", 0.3089, 0.7245, 0.1601], ["H", "2i", 0.3742, 0.6823, 0.6352], ["H", "2i", 0.3901, 0.6726, 0.7765], ["H", "2i", 0.3783, 0.8845, 0.1139], ["H", "2i", 0.3871, 0.3633, 0.0254], ["H", "2i", 0.4275, 0.3505, 0.552], ["H", "2i", 0.3969, 0.903, 0.4712], ["H", "2i", 0.451, 0.8766, 0.8102], ["Gd", "2i", 0.1972, 0.4156, 0.7711], ["O", "2i", -0.0006, 0.0791, 0.0913], ["O", "2i", 0.0442, 0.0783, 0.6378], ["O", "2i", 0.047, 0.7003, 0.0778], ["O", "2i", 0.0611, 0.6732, 0.3374], ["O", "2i", 0.0812, 0.328, 0.392], ["O", "2i", 0.1116, 0.3448, 0.2012], ["O", "2i", 0.2607, 0.1385, 0.7421], ["O", "2i", 0.2779, 0.1091, 0.9965], ["O", "2i", 0.2747, 0.4561, 0.9578], ["O", "2i", 0.3076, 0.4411, 0.5703], ["O", "2i", 0.3481, 0.1319, 0.3491], ["O", "2i", 0.3799, 0.6087, 0.7222], ["O", "2i", 0.3702, 0.798, 0.4848], ["O", "2i", 0.42, 0.7798, 0.8658], ["O", "2i", 0.4268, 0.7641, 0.1677]], "relaxed_in": "r²SCAN+rVV10", "starting_structure": "a measured one from the Crystallography Open Database"}, "values": {"sites": {"N1": {"Vzz_1e21_V_per_m2": 0.63, "asymmetry": 0.48, "Vzz_axis": "towards a neighbouring O", "isotope": "14N", "quadrupole_coupling_size_MHz": 0.31, "highest_NQR_line_MHz": 0.27}, "N2": {"Vzz_1e21_V_per_m2": 0.58, "asymmetry": 0.9, "Vzz_axis": "at 80° to its shortest bond (to O)", "isotope": "14N", "quadrupole_coupling_size_MHz": 0.286, "highest_NQR_line_MHz": 0.279}, "N3": {"Vzz_1e21_V_per_m2": 0.32, "asymmetry": 0.84, "Vzz_axis": "at 86° to its shortest bond (to O)", "isotope": "14N", "quadrupole_coupling_size_MHz": 0.16, "highest_NQR_line_MHz": 0.154}, "H1": {"Vzz_1e21_V_per_m2": 4.0, "asymmetry": 0.11, "isotope": "2H", "quadrupole_coupling_size_MHz": 0.277, "highest_NQR_line_MHz": 0.215}, "H2": {"Vzz_1e21_V_per_m2": 3.84, "asymmetry": 0.13, "isotope": "2H", "quadrupole_coupling_size_MHz": 0.265, "highest_NQR_line_MHz": 0.207}, "H3": {"Vzz_1e21_V_per_m2": 3.41, "asymmetry": 0.14, "isotope": "2H", "quadrupole_coupling_size_MHz": 0.236, "highest_NQR_line_MHz": 0.185}, "H4": {"Vzz_1e21_V_per_m2": 3.45, "asymmetry": 0.13, "isotope": "2H", "quadrupole_coupling_size_MHz": 0.238, "highest_NQR_line_MHz": 0.186}, "H5": {"Vzz_1e21_V_per_m2": 4.03, "asymmetry": 0.13, "isotope": "2H", "quadrupole_coupling_size_MHz": 0.279, "highest_NQR_line_MHz": 0.218}, "H6": {"Vzz_1e21_V_per_m2": 3.12, "asymmetry": 0.13, "isotope": "2H", "quadrupole_coupling_size_MHz": 0.215, "highest_NQR_line_MHz": 0.168}, "H7": {"Vzz_1e21_V_per_m2": 3.07, "asymmetry": 0.13, "isotope": "2H", "quadrupole_coupling_size_MHz": 0.212, "highest_NQR_line_MHz": 0.166}, "H8": {"Vzz_1e21_V_per_m2": 3.63, "asymmetry": 0.15, "isotope": "2H", "quadrupole_coupling_size_MHz": 0.251, "highest_NQR_line_MHz": 0.197}, "H9": {"Vzz_1e21_V_per_m2": 2.88, "asymmetry": 0.16, "isotope": "2H", "quadrupole_coupling_size_MHz": 0.199, "highest_NQR_line_MHz": 0.157}, "H10": {"Vzz_1e21_V_per_m2": 3.06, "asymmetry": 0.15, "isotope": "2H", "quadrupole_coupling_size_MHz": 0.212, "highest_NQR_line_MHz": 0.167}, "H11": {"Vzz_1e21_V_per_m2": 4.02, "asymmetry": 0.1, "isotope": "2H", "quadrupole_coupling_size_MHz": 0.278, "highest_NQR_line_MHz": 0.215}, "H12": {"Vzz_1e21_V_per_m2": 3.96, "asymmetry": 0.08, "isotope": "2H", "quadrupole_coupling_size_MHz": 0.274, "highest_NQR_line_MHz": 0.211}, "Gd": {"Vzz_1e21_V_per_m2": -8.48, "asymmetry": 0.81, "isotope": "155Gd", "quadrupole_coupling_size_MHz": 260, "highest_NQR_line_MHz": 144}, "O1": {"Vzz_1e21_V_per_m2": 20.8, "asymmetry": 0.87, "isotope": "17O", "quadrupole_coupling_size_MHz": 12.9, "highest_NQR_line_MHz": 3.47}, "O2": {"Vzz_1e21_V_per_m2": 20.0, "asymmetry": 0.96, "isotope": "17O", "quadrupole_coupling_size_MHz": 12.4, "highest_NQR_line_MHz": 3.29}, "O3": {"Vzz_1e21_V_per_m2": 22.1, "asymmetry": 0.58, "isotope": "17O", "quadrupole_coupling_size_MHz": 13.7, "highest_NQR_line_MHz": 3.89}, "O4": {"Vzz_1e21_V_per_m2": 21.8, "asymmetry": 0.58, "isotope": "17O", "quadrupole_coupling_size_MHz": 13.5, "highest_NQR_line_MHz": 3.83}, "O5": {"Vzz_1e21_V_per_m2": 21.3, "asymmetry": 0.67, "isotope": "17O", "quadrupole_coupling_size_MHz": 13.2, "highest_NQR_line_MHz": 3.69}, "O6": {"Vzz_1e21_V_per_m2": 21.6, "asymmetry": 0.63, "isotope": "17O", "quadrupole_coupling_size_MHz": 13.4, "highest_NQR_line_MHz": 3.76}, "O7": {"Vzz_1e21_V_per_m2": 21.4, "asymmetry": 0.62, "isotope": "17O", "quadrupole_coupling_size_MHz": 13.2, "highest_NQR_line_MHz": 3.73}, "O8": {"Vzz_1e21_V_per_m2": 20.5, "asymmetry": 0.81, "isotope": "17O", "quadrupole_coupling_size_MHz": 12.7, "highest_NQR_line_MHz": 3.47}, "O9": {"Vzz_1e21_V_per_m2": -13.9, "asymmetry": 0.76, "isotope": "17O", "quadrupole_coupling_size_MHz": 8.61, "highest_NQR_line_MHz": 2.37}, "O10": {"Vzz_1e21_V_per_m2": -14.2, "asymmetry": 0.72, "isotope": "17O", "quadrupole_coupling_size_MHz": 8.79, "highest_NQR_line_MHz": 2.44}, "O11": {"Vzz_1e21_V_per_m2": 20.5, "asymmetry": 0.98, "isotope": "17O", "quadrupole_coupling_size_MHz": 12.7, "highest_NQR_line_MHz": 3.36}, "O12": {"Vzz_1e21_V_per_m2": -11.6, "asymmetry": 0.78, "isotope": "17O", "quadrupole_coupling_size_MHz": 7.2, "highest_NQR_line_MHz": 1.97}, "O13": {"Vzz_1e21_V_per_m2": -13.1, "asymmetry": 0.82, "isotope": "17O", "quadrupole_coupling_size_MHz": 8.12, "highest_NQR_line_MHz": 2.21}, "O14": {"Vzz_1e21_V_per_m2": -12.7, "asymmetry": 0.87, "isotope": "17O", "quadrupole_coupling_size_MHz": 7.86, "highest_NQR_line_MHz": 2.12}, "O15": {"Vzz_1e21_V_per_m2": -15.0, "asymmetry": 0.72, "isotope": "17O", "quadrupole_coupling_size_MHz": 9.26, "highest_NQR_line_MHz": 2.57}}}, "ground_state": {"method": "r²SCAN+rVV10", "program": "dft", "energy_above_hull_meV_per_atom": 0, "magnetic_order": "ferromagnetic", "kind_of_order_is_decided_in_this_method": false}, "notes_on_the_results": {"notes": ["By Löwdin's projections, N1's p orbital along the axis of Vzz holds 0.98 electrons, and the two across it 1.07 each on average; N2's p orbital along the axis of Vzz holds 0.98 electrons, and the two across it 1.07 each on average; N3's p orbital along the axis of Vzz holds 0.98 electrons, and the two across it 1.07 each on average. These counts move charge from anions to cations, so they compare only between sites with like neighbours, and to about 0.03 electron. In our tests an imbalance of under 0.2 electron followed the gradient poorly.", "Where the asymmetry is near 1, Vzz's sign and axis say little.", "The remaining notes are on the crystal's structure and ground state.", "Its volume ends 5% smaller than in the measured structure from which it began. The calculation leaves out thermal and zero-point expansion.", "The magnetic order is undecided, since the lowest states are too close to rank with confidence."]}, "run_times": {"this_property": ["r²SCAN+rVV10 single point with electric field gradients (62 atoms, 72 k-points, spin-polarised): 3.1 min on 16 vCPUs (Intel Xeon).", "r²SCAN+rVV10 single point (62 atoms, 72 k-points, spin-polarised): 6.0 min on 16 vCPUs (Intel Xeon).", "Together these used 2.4 vCPU-hours."]}}